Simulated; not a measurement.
{"formula": "LiPmSe2", "space_group": "R-3m", "property": "refractive index and optical absorption", "method": {"name": "r²SCAN by independent particles, moved to HSE06's gap, without excitons, local fields, phonons or spin–orbit coupling", "program": "our DFT code", "known_error": "We have no test with 4f electrons held in the core, and in our tests on 54 other crystals with direct gaps over 1.2 eV, it missed the refractive index measured below the gap by 3% on average."}, "notes": ["The 4f electrons of Pm are held in the core, so every transition from or to them is missing, and the real crystal can absorb light below these onsets.", "The onsets share the error of HSE06's gap. In our tests on six semiconductors with 4f electrons in the core, HSE06's gap was narrower than the measured one, mostly an edge of absorption, by 0.35 eV on average and by up to 0.6.", "Coordinates of k are in the reciprocal axes of the conventional cell.", "The remaining notes are on the crystal's structure and ground state.", "Pm is calculated as trivalent, with its 4f electrons held in the core, so their moment and levels are left out. Its PAW file is pslibrary's, regenerated with an added f projector that was set by agreement with VASP.", "The gap in r²SCAN is typically 20 to 30% too narrow, by our tests."], "caution": "Some of these results are doubtful; see the notes after them.", "values": {"refractive_index_at_long_wavelengths": 2.49, "electronic_permittivity": 6.19, "refractive_index_at_589_nm": 2.68, "refractive_index_at_589_nm_by_polarisation": {"across c": 2.73, "along c": 2.59}, "birefringence_at_long_wavelengths": 0.107, "birefringence_at_589_nm": 0.142, "abbe_number": null, "onset_of_direct_absorption_at_1_per_μm_eV": 3.24, "onset_above_band_gap_eV": 1.08, "onset_of_direct_absorption_at_10_per_μm_eV": 3.28, "direct_absorption_at_589_nm_per_μm": 0, "efficiency_of_an_ideal_solar_cell_0.5_μm_thick_by_direct_absorption_percent": 1.6}, "structure": {"cell": {"a": 4.17, "c": 19.581}, "sites": [["Li", "3a", 0, 0, 0], ["Pm", "3b", 0, 0, 0.5], ["Se", "6c", 0, 0, 0.2522]], "relaxed_in": "r²SCAN", "starting_structure": "a calculated one from the Alexandria database"}, "ground_state": {"method": "r²SCAN", "program": "our DFT code", "energy_above_hull_meV_per_atom": 0, "magnetic_order_without_4f_moments": "none"}, "notes_on_the_results": {"notes": ["Every transition is moved up by 0.48 eV, which makes the least direct gap 3.24 eV, as in HSE06. The band gap in HSE06 is 2.15 eV, and without phonons nothing is absorbed between the two.", "The transition across r²SCAN's least direct gap, at the zone-boundary point k = (0, 0.5, 1), is allowed: its Kane energy 2|p|²/m is 2.10 eV, as a mean over polarisations (1.0 across c and 4.2 along c).", "Up to 10 eV, the mean ε₂, smoothed by 0.1 eV, has peaks of 11 at 3.9 eV and 12 at 6.2 eV.", "The mean index rises by 0.1818 from 656 to 486 nm, for an Abbe number of 9.3, which doesn't count, since with phonons the crystal would absorb some of that light across its indirect gap.", "Sunlight (AM1.5G) offers 11.5 mA/cm² above the band gap of 2.15 eV, of which a film 500 nm thick on a mirror, with no reflection at its front, absorbs 1.0 by direct transitions. With only the radiative loss of a perfect absorber with that gap, a film's efficiency would be 1.6%. With so indirect a gap a real film also absorbs with a phonon's help, as silicon does, and could be far more efficient.", "The remaining notes are on the crystal's structure and ground state.", "Learned potentials relaxed some other structures of this formula and put them higher, and DFT didn't calculate them, so one may still be lower."]}, "run_times": {"this_property": ["Our DFT code, HSE06 single point with band energies, 2 runs (4 atoms, 108 k-points, bands at 1 k-point): 17 to 18 s each on 16 vCPUs (Intel Xeon).", "Our DFT code, r²SCAN single point with independent-particle optics (4 atoms, 196 k-points, 47 bands, k·p interpolation between the k-points): 33 s on 4 vCPUs (Intel Xeon).", "Our DFT code, r²SCAN single point with independent-particle optics (4 atoms, 196 k-points, 1 k-point for the optics, 14 empty bands): 8 s on 4 vCPUs (Intel Xeon).", "Together these used 12 vCPU-minutes."]}}